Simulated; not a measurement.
{"formula": "BaAg2AlTe4", "space_group": "I-42m", "property": "electric field gradients and quadrupole couplings", "method": {"name": "r²SCAN+rVV10", "program": "dft", "known_error": "In our tests on 74 crystals, 83 quadrupole couplings of various elements lay typically 10% from the measured ones, and within 25% four times in five, though small ones can be far off."}, "notes": ["The gradients are for atoms at rest. Vzz is the tensor's principal value of largest size. A coupling is the size of eQVzz/h, for the isotope's tabulated quadrupole moment Q (Stone, IAEA, INDC(NDS)-0833, 2021).", "Spin–orbit coupling is left out, which can move the gradients at and beside Te. In our tests it moved some heavy elements' by next to nothing, and Bi's in Bi₂Se₃ by over half."], "caution": "Some of these results are doubtful; see the notes after them.", "structure": {"cell": {"a": 7.619, "c": 8.601}, "sites": [["Ag", "4d", 0, 0.5, 0.25], ["Ba", "2a", 0, 0, 0], ["Al", "2b", 0, 0, 0.5], ["Te", "8i", 0.2015, 0.2015, 0.3317]], "relaxed_in": "r²SCAN+rVV10", "starting_structure": "a calculated one from the Alexandria database"}, "values": {"sites": {"Ag": {"Vzz_1e21_V_per_m2": 8.25, "asymmetry": 0.0}, "Ba": {"Vzz_1e21_V_per_m2": -1.29, "asymmetry": 0.0, "isotope": "137Ba", "quadrupole_coupling_size_MHz": 7.39, "highest_NQR_line_MHz": 3.69}, "Al": {"Vzz_1e21_V_per_m2": 0.51, "asymmetry": 0.0, "Vzz_axis": "along c", "isotope": "27Al", "quadrupole_coupling_size_MHz": 1.79, "highest_NQR_line_MHz": 0.537}, "Te": {"Vzz_1e21_V_per_m2": -32.0, "asymmetry": 0.45}}}, "ground_state": {"method": "r²SCAN+rVV10", "program": "dft", "energy_above_hull_meV_per_atom": 52, "magnetic_order": "none"}, "notes_on_the_results": {"notes": ["By Löwdin's projections, Al's p orbital along the axis of Vzz holds 0.62 electrons, and the two across it 0.63 each on average. These counts move charge from anions to cations, so they compare only between sites with like neighbours, and to about 0.03 electron. In our tests an imbalance of under 0.2 electron followed the gradient poorly.", "At Ag, Ba and Te, a coarser mesh of k-points may change the gradient by up to a quarter, or by 0.04 × 10²¹ V/m² where it is small."]}, "run_times": {"this_property": ["r²SCAN+rVV10 single point with electric field gradients, 2 runs (8 atoms): 22 s (9×9×9 k-mesh) and 26 s (12×12×12 k-mesh) on 16 vCPUs (Intel Xeon).", "r²SCAN+rVV10 single point (8 atoms, 7×7×7 k-mesh): 62 s on 4 vCPUs (Intel Xeon).", "Together these used 17 vCPU-minutes."]}}